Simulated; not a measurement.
{"formula": "InWO4", "space_group": "Cmmm", "property": "dielectric response", "method": {"name": "r²SCAN+U (U = 3 eV on W) finite displacements for the vibrations and the Born charges, by forces and Berry phases, and HSE06 perturbation theory for the electronic permittivity, at 0 K, in its magnetic order", "program": "dft", "known_error": "In our tests of this method on magnetic insulators in which HSE06 gave a value, most of them with a U, the electronic permittivity was typically 5% from the measured one (12 crystals, whose mean errors reached 10%), and the static one typically 7% (15, many measured at room temperature, whose mean errors reached 21%), but no tested crystal had a moment on a 4d or 5d metal."}, "notes": ["Perturbation theory here doesn't take r²SCAN with spin, so the electronic permittivity is HSE06's, on the same structure.", "The indices and the reflectance, at normal incidence, hold well below the gap and above the vibrations, and the polarisability is by Clausius and Mossotti's relation. A single permittivity is a mean over directions, and the single index and the reflectance follow from the mean electronic permittivity. The principal indices are listed lowest first, and the birefringence is their spread.", "Tensors have x along a and y in the plane of a and b, and a Born tensor is that of the atom at its site's listed position, with a row for each direction of the field. An element's sites are numbered in the structure's order.", "The listed frequencies are harmonic, at Γ and transverse, with each degenerate set given once. Stability away from Γ wasn't calculated.", "The values leave out spin–orbit coupling.", "The remaining notes are on the crystal's structure and ground state.", "The gap in r²SCAN+U may be too narrow, but a U on Mo or W can also open a gap in a crystal that is really a metal.", "The magnetic orders were compared without spin–orbit coupling, which is strong on W, and can change which is lowest.", "r²SCAN+U can choose the wrong magnetic order, or give one to a crystal that really has none.", "A U can give moments to a compound with one d electron that really has none, as it does the metal SrVO₃, and VO₂, whose ions really pair."], "caution": "The crystal's structure or ground state is in some doubt; see the notes after the results.", "structure": {"cell": {"a": 6.641, "b": 6.765, "c": 3.235}, "sites": [["In", "2a", 0, 0, 0], ["W", "2c", 0.5, 0, 0.5], ["O", "4h", 0.2141, 0, 0.5], ["O", "4i", 0, 0.318, 0]], "relaxed_in": "r²SCAN+U (U = 3 eV on W)", "starting_structure": "a calculated one, made by putting other elements into a structure from the Materials Project or the Crystallography Open Database and relaxing it with the learned potential PET-OMat"}, "values": {"static_permittivity": 24.4, "electronic_permittivity": 4.77, "ionic_permittivity": 19.6, "refractive_index": 2.18, "principal_refractive_indices": [2.002, 2.252, 2.288], "birefringence": 0.285, "reflectance_below_the_gap": 0.138, "electronic_polarisability_Å3_per_formula_unit": 9.66, "static_permittivity_tensor": [[29.1, 0, 0], [0, 11.0, 0], [0, 0, 33.1]], "electronic_permittivity_tensor": [[5.07, 0, 0], [0, 4.01, 0], [0, 0, 5.23]], "born_charges_e": [{"site": "In", "mean": 3.95, "tensor": [[4.43, 0, 0], [0, 4.0, 0], [0, 0, 3.41]]}, {"site": "W", "mean": 6.34, "tensor": [[7.59, 0, 0], [0, 3.44, 0], [0, 0, 8.0]]}, {"site": "O1", "mean": -2.67, "tensor": [[-4.67, 0, 0], [0, -1.22, 0], [0, 0, -2.1]]}, {"site": "O2", "mean": -2.48, "tensor": [[-1.33, 0, 0], [0, -2.5, 0], [0, 0, -3.6]]}], "infrared_active_frequencies_cm-1": [92, 187, 220, 247, 298, 334, 517, 565, 565], "permittivity_that_each_adds": [4.54, 5.45, 0.98, 0.85, 0.99, 4.58, 0.16, 1.56, 0.52], "other_optical_frequencies_cm-1": [132, 390, 423, 537, 613, 824], "highest_polar_longitudinal_frequency_cm-1": 843}, "ground_state": {"method": "r²SCAN+U", "program": "dft", "energy_above_hull_meV_per_atom": 0, "magnetic_order": "ferromagnetic", "kind_of_order_is_decided_in_this_method": false}, "notes_on_the_results": {"notes": ["Of the 19.6 that the ions add to the mean permittivity, 5.45 comes from the vibration at 187 cm⁻¹ (kinetic energy 50% In and 47% O), 4.58 from that at 334 cm⁻¹ (78% O and 20% In) and 4.54 from that at 92 cm⁻¹ (46% In and 45% W). The polar vibrations' mean frequency, weighted by what each adds and taken over inverse squares, is 158 cm⁻¹.", "The lowest optical vibration's kinetic energy is 46% In and 45% W, and the highest one's 100% O.", "The structure's symmetry forbids piezoelectricity.", "For comparison, the crystal was relaxed again and calculated wholly in PBEsol, with a U of 6.2 eV on W. Its volume there is 0.1% larger. That gives a mean electronic permittivity of 5.16 and a static one of 22.2, with the lowest vibration at 98 cm⁻¹. That relaxation, and any run in PBEsol with phonons or Berry phases, count in this record's times, but not in its values.", "The remaining notes are on the crystal's structure and ground state.", "The magnetic order is undecided, since the lowest states are too close to rank with confidence.", "The gap depends on the order: in r²SCAN+U and on the same k-points, another state, with opposed spins and no net moment, has a gap that is 0.12 eV wider.", "A U works against bonds between atoms of Mo or W, and favours moments in their place: in our tests with r²SCAN, it removed the pairs of MoO₂'s measured structure, and took the real La₂Mo₂O₇ from 9 to 67 meV per atom above the hull. Here such atoms have moments and lie near enough to bond, so those moments, the structure and any gap may be false, and the crystal may seem more stable than it is."]}, "run_times": {"this_property": ["r²SCAN+U finite-difference Γ-point phonons with their ground state (6 atoms, 192 k-points, spin-polarised): 54 s on 16 vCPUs (AMD EPYC).", "r²SCAN+U single point with Berry-phase polarisation, 11 runs (6 atoms, 324 k-points, spin-polarised): 22 to 64 s each on 4 vCPUs (AMD EPYC), summing to 6.7 min.", "HSE06 single point (6 atoms, 54 k-points, spin-polarised): 19 s on 16 vCPUs (AMD EPYC).", "HSE06 DFPT permittivity and Born charges with their ground state (6 atoms, 54 k-points, 360-point k-mesh for the field's response in a reduced basis, 504-point k-mesh for the sum of the electric susceptibility, 4×4×4 k-mesh for the exact exchange in that response, spin-polarised): 12 min on 32 vCPUs (AMD EPYC).", "PBEsol+U single point, 5 runs (6 atoms, spin-polarised): from 6 s (128 k-points) to 9 s (512 k-points) on 4 vCPUs (AMD EPYC), summing to 33 s.", "PBEsol+U search for the lowest filling of the orbitals, 2 runs (6 atoms, 45 k-points, spin-polarised, light settings): 3 to 10 s each on 4 vCPUs (AMD EPYC).", "PBEsol+U relaxation (6 atoms, 128 k-points, spin-polarised, 5 steps): 10 s on 4 vCPUs (AMD EPYC).", "PBEsol+U single point with band energies, 3 runs (6 atoms, 512 k-points, spin-polarised): from 11 s (bands at 61 k-points) to 13 s (bands at 67 k-points) on 4 vCPUs (AMD EPYC), summing to 37 s.", "PBEsol+U DFPT Γ-point phonons, permittivity and Born charges with their ground state (6 atoms, 192 k-points, 768-point k-mesh for the field's response in a reduced basis, 1,600-point k-mesh for the sum of the electric susceptibility, spin-polarised): 2.5 min on 16 vCPUs (AMD EPYC).", "Together these used 8.0 vCPU-hours."]}}